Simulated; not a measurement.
{"formula": "Ba2RhCuSb2", "space_group": "P-6m2", "property": "optical response and colour of a metal", "method": {"name": "r²SCAN+rVV10", "program": "dft", "known_error": "In our tests on 21 metals, its reflectance near 633 nm missed the measured one by 4 percentage points in the median, but by 19 to 28 in copper, TiN and AuAl₂, and in an earlier test by 38 in VN."}, "notes": ["The spectrum is that of independent particles, without local fields or spin–orbit coupling. The free electrons' damping isn't calculated, but taken as 0.1 eV. The transitions between bands are smeared by 0.1 eV, and their lifetimes, which would smooth peaks and dips, are left out.", "A reflectance is a flat surface's at normal incidence, and the colour is that of its mirror reflection in daylight. They and ε are means over polarisations. The film is free-standing and has that mean ε, and the sunlight is AM1.5G. The sphere is far smaller than the wavelength, and a value for a range is a mean over photon energy. The dip is the lowest clear local minimum from 390 to 750 nm, and its place is only rough.", "The lowest plasmon is taken as the first energy at which ε₁ rises through zero with an ε₂ under 2, or under 5 if that zero is sharp. The strongest peak of energy loss can lie far higher. Over 8 eV ε₁ often grazes zero, so the plasmon can be many eV wide, and another zero could have counted. Its energy hasn't been tested against measurement."], "values": {"unscreened_plasma_energy_of_free_electrons_eV": 3.67, "least_unscreened_plasma_energy_over_polarisations_eV": 0.45, "polarisation_of_plasmon_and_onset": "across c", "lowest_plasmon_eV": 11.19, "interband_onset_eV": null, "reflectance_percent": {"450 nm": 33, "550 nm": 36, "633 nm": 40, "650 nm": 42}, "permittivity_at_633_nm": {"ε1": 3.9, "ε2": 8.3}, "dip_in_reflectance": {"wavelength_nm": 560, "reflectance_percent": 36}, "interband_ε2": {"0.5 eV": 9.9, "0.75 eV": 4.2, "1 eV": 21, "1.25 eV": 6.7, "1.5 eV": 7.5, "2 eV": 8.3, "3 eV": 6.7, "5 eV": 5.5}, "colour_CIELAB": {"L*": 68, "a*": -2, "b*": 4, "C*": 5}, "sunlight_absorbed_by_an_opaque_piece_percent": 56, "daylight_through_a_10_nm_film_percent": 43, "width_of_hyperbolic_range_eV": 0.51, "absorption_of_a_small_sphere_in_water_um2_per_um3": {"400 to 700 nm": 22, "700 to 1350 nm": 8.3}, "mean_interband_ε2_from_800_to_2500_nm": 9.4}, "structure": {"cell": {"a": 4.503, "c": 9.841}, "sites": [["Ba", "2g", 0, 0, 0.2484], ["Rh", "1c", "1/3", "2/3", 0], ["Cu", "1f", "2/3", "1/3", 0.5], ["Sb", "1d", "1/3", "2/3", 0.5], ["Sb", "1e", "2/3", "1/3", 0]], "relaxed_in": "r²SCAN+rVV10", "starting_structure": "a calculated one from the Open Quantum Materials Database"}, "ground_state": {"method": "r²SCAN+rVV10", "program": "dft", "energy_above_hull_meV_per_atom": 83, "magnetic_order": "none"}, "notes_on_the_results": {"notes": ["The free electrons' plasma energy is 3.67 eV (4.5 across c and 0.4 along c). The plasmon is given for light polarised across c, where the crystal conducts best. That polarisation's ε₁ first rises through zero at 0.88 eV, but with an ε₂ of 14 that is too damped to count as a plasmon. The lowest zero that is sharp, or has little loss, is the plasmon at 11.19 eV.", "Up to 8 eV, the mean ε₂ of the transitions between bands has local peaks of 21 at 1.0 eV, 11 at 2.4 eV and 7.6 at 3.9 eV. For light polarised across c, the ε₂ of the transitions between bands is already over 1 at 0.3 eV, the lowest energy that is looked at, so no onset is given. A clear window, in which it stays under 1 just above the plasmon, is looked for only where the plasmon lies under 5 eV.", "At 633 nm, by axis, ε is −0.74 + 8.3i across c and 13 + 8.2i along c. Depending on the polarisation, it reflects 41% across c and 37% along c, a contrast of 4 points.", "Between 0.5 and 5 eV, a small sphere of it in water absorbs with its most prominent peak at 3.13 eV, where its cross-section for each volume is 31 μm² per μm³ and ε is 1.4 + 6.3i for the polarisation that absorbs most. By 5 eV that cross-section has risen further, to 57. The sphere's plasmon needs ε₁ near −3.5 and a small ε₂.", "From 0.3 eV, the lowest energy that is looked at, to 0.81 eV the crystal is hyperbolic: ε₁ is negative for one polarisation and positive for another, and in both larger in size than ε₂. The loss matters least at 0.34 eV, where ε is −135 + 62i across c and 11 + 0.60i along c. Its upper end is set by the negative ε₁, and just beyond it ε is −8.7 + 9.5i across c."]}, "run_times": {"this_property": ["r²SCAN+rVV10 single point with independent-particle optics (6 atoms, 500 k-points, 107 bands, k·p interpolation between the k-points): 70 s on 4 vCPUs (AMD EPYC)."]}}